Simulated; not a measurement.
{"formula": "BaMgPF", "space_group": "P4/nmm", "property": "relaxed structure and formation energy", "method": {"name": "r²SCAN", "program": "dft", "known_error": "On compounds other than oxides and halides in our tests, it missed measured formation enthalpies by 0.06 eV per atom and volumes by 1.6% on average. Its competing phases and elements may have used one too. Put on one zero, their energies agreed within 0.13 meV per atom in nine of ten, but about one magnetic run in fifty ended in another state."}, "notes": ["A learned potential took the relaxation's first steps, and DFT finished it. No distortion of lower symmetry was looked for, except any that an order of spins or orbitals brings, so the crystal may be unstable against one.", "The hull is built from a list of measured and predicted phases of these elements, in the same method. Most of those were relaxed by a learned potential and then loosely by DFT, which in a few left the potential's cell as it was.", "The formation energy is relative to bcc Ba, hcp Mg, black P (measured enthalpies usually start from red P or else from white P, which lies higher) and F₂ molecules.", "Our list of phases has no other structure of this formula, so none was compared.", "The gap in r²SCAN is typically 20 to 30% too narrow, by our tests."], "structure": {"origin_choice": 2, "cell": {"a": 4.319, "c": 9.518}, "sites": [["Ba", "2c", 0.25, 0.25, 0.3404], ["Mg", "2a", 0.75, 0.25, 0], ["P", "2c", 0.25, 0.25, 0.8478], ["F", "2b", 0.75, 0.25, 0.5]], "relaxed_in": "r²SCAN", "before_relaxation": {"source": "a calculated one, made by putting other elements into a structure from the Materials Project or the Crystallography Open Database and relaxing it with the learned potential PET-OMat", "space_group": "P4/nmm", "origin_choice": 2, "cell": {"a": 4.338, "c": 9.674}, "sites": [["Ba", "2c", 0.25, 0.25, 0.3377], ["Mg", "2a", 0.75, 0.25, 0], ["P", "2c", 0.25, 0.25, 0.8501], ["F", "2b", 0.75, 0.25, 0.5]]}}, "values": {"formation_energy_eV_per_atom": -2.305, "energy_above_hull_meV_per_atom": 0, "cohesive_energy_eV_per_atom": 4.31, "band_gap_eV": 2.14, "gap_is_direct": true, "least_direct_gap_eV": 2.14, "density_g_per_cm3": 3.96, "volume_Å3_per_atom": 22.19, "magnetic_order": "none", "dimensions_of_bonding": 3, "is_polar": false, "nearest_neighbours_Å": {"Mg–P": 2.6, "Ba–F": 2.64}, "neighbours": {"Ba": "4 F at 2.64 Å and 4 P at 3.54 Å [BaF₄P₄ square antiprism]", "Mg": "4 P at 2.60 Å [MgP₄ tetrahedron]", "P": "4 Mg at 2.60 Å and 4 Ba at 3.54 Å", "F": "4 Ba at 2.64 Å"}, "shortest_distances_of_other_pairs_Å": {"Mg–Mg": 3.05, "Ba–Mg": 3.89}, "lowest_mixture_of_other_formulas": [{"formula": "BaMg2P2", "space_group": "P-3m1", "share_of_atoms": 0.625, "formation_energy_eV_per_atom": -1.131, "structure_is_from": "the Materials Project"}, {"formula": "BaF2", "space_group": "Fm-3m", "share_of_atoms": 0.375, "formation_energy_eV_per_atom": -4.183, "structure_is_from": "the Materials Project"}], "energy_above_that_mixture_meV_per_atom": -30}, "notes_on_the_results": {"notes": ["Through its 4 P and 4 F, Ba shares faces with 4 Ba, edges with 4 Ba and 4 Mg, and corners with 4 Ba and 8 Mg. Through its 4 P, Mg shares edges with 4 Ba and 4 Mg, and corners with 8 Ba and 4 Mg (Mg–P–Mg 112°).", "The relaxed crystal is itself among the listed phases, one from our own calculations.", "No moments survive from a start with parallel spins.", "The band gap is direct, at Γ."]}, "run_times": {"relaxation_and_ground_state": ["The learned potential PET-MAD, first guess at the structure, which DFT may not use (8 atoms): 10 s on 4 vCPUs (AMD EPYC).", "r²SCAN single point, 2 runs (8 atoms): 7 s (216 k-points) and 8 s (64 k-points, spin-polarised) on 4 vCPUs (AMD EPYC).", "r²SCAN relaxation (8 atoms, 64 k-points, 4 steps): 8 s on 4 vCPUs (AMD EPYC).", "r²SCAN single point with band energies, 2 runs (8 atoms, 64 k-points): 7 s (bands at 3 k-points) and 14 s (bands at 58 k-points) on 4 vCPUs (AMD EPYC).", "Together these used 3.6 vCPU-minutes."]}}